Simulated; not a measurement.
{"formula": "K2Li2USe4", "space_group": "C2/m", "property": "a calculation that gave no result", "of": {"calculation": "harmonic phonons", "settings": {"functional": "r2SCAN", "listed": true}}, "method": {"name": "harmonic phonons, for the crystal as relaxed in r²SCAN+rVV10", "program": "dft"}, "notes": ["The remaining notes are on the crystal's structure and ground state.", "A partly filled 5f shell has several states in r²SCAN, and a calculation can end in one that is up to 0.1 eV per atom above the lowest, with another gap and another ranking of the magnetic orders.", "The ground state's moments on uranium are the spins alone, without the orbital moments that spin–orbit coupling brings. The real moments on uranium, and their order, may be quite different, or they may vanish.", "r²SCAN puts the filled 5f levels of uranium too high and the empty ones too low, so the real gap may be much wider than r²SCAN's.", "With spin–orbit coupling a gap in r²SCAN+rVV10 is usually too narrow, so it needn't be nearer the real one than the gap without.", "r²SCAN+rVV10 can choose the wrong magnetic order, or give one to a crystal that really has none."], "caution": "Some of these results are doubtful; see the notes after them.", "structure": {"cell": {"a": 15.255, "b": 4.236, "c": 7.697, "beta": 110.51}, "sites": [["K", "4i", 0.1367, 0, 0.5624], ["Li", "4i", 0.3173, 0, 0.0106], ["U", "2a", 0, 0, 0], ["Se", "4i", 0.1969, 0, 0.1774], ["Se", "4i", 0.4838, 0, 0.2384]], "relaxed_in": "r²SCAN+rVV10", "starting_structure": "a calculated one from the Alexandria database"}, "ground_state": {"method": "r²SCAN+rVV10", "program": "dft", "energy_above_hull_meV_per_atom": 0, "magnetic_order": "ferromagnetic", "kind_of_order_is_decided_in_this_method": false}, "notes_on_the_results": {"notes": ["The spectrum isn't settled, since shifts of the atoms by about 0.003 Å changed the energy or the moments by more than harmonic forces allow.", "The remaining notes are on the crystal's structure and ground state.", "The magnetic order is undecided, since the states that were compared may fill their orbitals differently.", "The gap depends on the magnetic order: on the k-points of the final runs in r²SCAN+rVV10, an order with opposed spins at +3.9 meV per U has a gap about 0.4 eV wider than the given order's."]}, "run_times": {"this_calculation": ["r²SCAN+rVV10 single point, 23 runs (9 atoms, 288 k-points, spin-polarised): 11 to 39 min each on 16 vCPUs, summing to 8.2 h."]}}